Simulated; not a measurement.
{"formula": "Sr2CrReO6", "space_group": "Fm-3m", "property": "plasma frequency and Fermi velocity", "method": {"name": "r²SCAN+U (U = 1 eV on Cr)", "program": "The DFT code and BoltzTraP2 26.3.1", "known_error": "In our tests on 28 metals, its plasma frequencies missed the measured ones by 13% in the median and were mostly too high, most of all in the magnets Fe and FeSn, at 1.7 and 2.6 times the measured."}, "notes": ["BoltzTraP2 interpolated the bands from 165 irreducible k-points. The sums over the Fermi surface are at 300 K, without spin–orbit coupling. The plasma frequency is Drude's, unscreened. All electrons are taken to have one mean free path λ, which isn't calculated. Correlations that make electrons heavier are left out.", "These figures depend on the U, and this method can leave a real Mott insulator metallic.", "These are the figures of the magnetic order that is given, and can change much with that order.", "The remaining notes are on the crystal's structure and ground state.", "The magnetic orders were compared without spin–orbit coupling, which is strong on Re, and can change which is lowest.", "r²SCAN+U can choose the wrong magnetic order, or give one to a crystal that really has none."], "caution": "The crystal's structure or ground state is in some doubt; see the notes after the results.", "values": {"plasma_frequency_eV": 2.38, "rms_fermi_velocity_1e5_m_per_s": 3.23, "resistivity_times_mean_free_path_1e-16_ohm_m2": 28.8, "spin_polarisation_of_current_percent": -100}, "structure": {"cell": {"a": 7.818}, "sites": [["Sr", "8c", 0.25, 0.25, 0.25], ["Cr", "4a", 0, 0, 0], ["Re", "4b", 0.5, 0.5, 0.5], ["O", "24e", 0.2508, 0, 0]], "relaxed_in": "r²SCAN+U (U = 1 eV on Cr)", "starting_structure": "a calculated one from the Materials Cloud three-dimensional crystals database, as copied in the data set Massive Atomic Diversity"}, "ground_state": {"method": "r²SCAN+U", "program": "dft", "energy_above_hull_meV_per_atom": 0, "magnetic_order": "ferrimagnetic"}, "notes_on_the_results": {"notes": ["The mean plasma frequency is 0.00 eV for the majority spin and 2.38 eV for the minority spin, which add in squares. In these sums the two spins have 0.00 and 0.25 states per eV and atom. With one relaxation time, the current's spin polarisation is 100%, in favour of the minority spin.", "The remaining notes are on the crystal's structure and ground state.", "The crystal comes out as a metal with its U, which suits insulators: a U favours moments, and an order of charges or orbitals that would open a gap can be missed."]}, "run_times": {"this_property": ["r²SCAN+U single point with band energies (10 atoms, 9×9×9 k-mesh, bands at 35 k-points, spin-polarised): 18 s on 4 vCPUs (AMD EPYC).", "r²SCAN+U single point with band energies, 4 runs (10 atoms, 9×9×9 k-mesh, spin-polarised): from 12 s (bands at 72 k-points) to 20 s (bands at 320 k-points) on 16 vCPUs (AMD EPYC), summing to 65 s.", "BoltzTraP2, band interpolation and Boltzmann transport, 3 runs (10 atoms, 3 bands): from 3 s (35 irreducible k-points) to 5 s (165 irreducible k-points) on 4 vCPUs (Intel Xeon), summing to 12 s.", "Together these used 19 vCPU-minutes."]}}